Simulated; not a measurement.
{"material": "amorphous Ho₀.₇Si₀.₃O₁.₆₅ on GaN", "family": "amorphous insulators on GaN and silicon carbide", "design": {"channel": "GaN", "host": "Ho", "guest": "Si", "share": 0.3, "nitrogen": 0}, "what": "one periodic stack of amorphous Ho₀.₇Si₀.₃O₁.₆₅ and GaN(0001), with two interfaces", "formula": "Ga120Ho28H18N120O75Si12", "method": "Quenched from the melt with the learned potential PET-MAD, and partly relaxed in r²SCAN (our DFT code) with the channel's inner planes held. The barriers use this stack's line-up, HSE06 edges for the channel, and dielectric-dependent PBE0 edges for the vibrating glass. The channel is two mirrored halves, whose backs are capped with hydrogen and face each other across a gap.", "check_against_measurements": {"summary": "Barriers for holes were compared with 18 photoemission values from three groups, mostly of simple oxides on GaN. A change of insulator within one group's values was 0.63 eV off, against 1.03 eV for predicting no change, but among the metal oxides alone it was hardly better than predicting no change. Barriers for electrons failed the same check (1.6 eV off, no better than no change), and oxynitrides, the interface's own dipole and the other properties are unchecked.", "properties": {"barrier for holes": {"bar": "missed, with an error in a change of 0.63 eV, where 0.5 was allowed and predicting no change gives 1.03", "least_change_taken_as_resolved": "0.65 eV"}}, "failed": {"barrier for electrons": "an error in a change of 1.63 eV, against a bar of 0.50 and 1.60 for predicting no change"}}, "known_limit": "Against 12 measured cases on GaN and SiC, ten of this method's conduction edges were within about 0.8 eV, as often high as low. MgO's was about 3 eV too low, and that of an oxide of Al and Ti 1.5 eV too high. So a change in the barrier for electrons between insulators was no better than predicting none. Where our DFT code holds a lanthanide's 4f shell in the core, it uses pslibrary's PAW files with an added f projector. That projector was set by agreement with VASP, so a repeat in VASP isn't wholly independent.", "caveats": ["The learned potential treated Ho as Y. DFT has Ho with its 4f shell in the core, so the edges leave out any 4f levels.", "By our own rule, a cell is partly crystallised if its cations' strongest Bragg peak is over half a perfect crystal's. Glassy ones have 0.15 to 0.4 of it, and some lie between.", "The hybrid's gaps of these glasses can miss those of real films by about 2 eV either way. Silica's is 9.9 eV against a measured 8.9 (Afanas'ev and Stesmans, 2000), and MgO's barriers on GaN are 2.3 eV for holes and 0.1 for electrons, against a measured 1.2 and 2.8 (Supardan and colleagues, 2019)."], "quench_ps": 13.8, "partly_crystallised": false, "strongest_bragg_peak_of_the_cations": 0.377, "barriers_ev": {"electrons": 1.849, "holes": 1.363}, "r2scan_gap_at_one_k_point_ev": 2.406, "largest_force_left_ev_angstrom": 0.099, "structure_from_learned_potential": {"lattice_angstrom": [[9.567, 5.524, 0.0], [-9.567, 5.524, 0.0], [0.0, 0.0, 45.421]], "sites_fractional": [["Ga", 0.0028, 0.5029, 0.6186], ["Ga", 0.1649, 0.8318, 0.6169], ["Ga", 0.9996, 0.9992, 0.6187], ["Ga", 0.1601, 0.3277, 0.6188], ["Ga", 0.3318, 0.6658, 0.6177], ["Ga", 0.3318, 0.1651, 0.617], ["Ga", 0.5001, 0.4978, 0.6157], ["Ga", 0.6625, 0.83, 0.6161], ["Ga", 0.4979, 0.9976, 0.6174], ["Ga", 0.6732, 0.3389, 0.6162], ["Ga", 0.833, 0.6673, 0.6197], ["Ga", 0.8265, 0.1627, 0.6182], ["N", 0.1672, 0.6666, 0.6029], ["N", 0.3331, 0.9991, 0.6034], ["N", 0.1652, 0.1658, 0.6035], ["N", 0.3304, 0.4952, 0.6044], ["N", 0.4972, 0.8316, 0.603], ["N", 0.5008, 0.3322, 0.6034], ["N", 0.6665, 0.6637, 0.603], ["N", 0.8313, 0.9989, 0.6043], ["N", 0.6646, 0.1664, 0.6036], ["N", 0.8386, 0.5066, 0.6034], ["N", 0.9965, 0.8321, 0.6041], ["N", 0.9945, 0.3298, 0.6047], ["Ga", 0.1666, 0.6665, 0.5605], ["Ga", 0.3334, 0.9997, 0.5605], ["Ga", 0.1663, 0.1666, 0.5607], ["Ga", 0.3325, 0.4992, 0.5609], ["Ga", 0.4992, 0.8329, 0.5603], ["Ga", 0.5, 0.3329, 0.5603], ["Ga", 0.6675, 0.6662, 0.5603], ["Ga", 0.8337, 0.0003, 0.5609], ["Ga", 0.6666, 0.1664, 0.5605], ["Ga", 0.8349, 0.502, 0.5607], ["Ga", 0.9991, 0.8329, 0.561], ["Ga", 0.9992, 0.333, 0.5612], ["N", 0.0, 0.5, 0.5465], ["N", 0.1667, 0.8333, 0.5465], ["N", 0.0, 0.0, 0.5465], ["N", 0.1667, 0.3333, 0.5465], ["N", 0.3333, 0.6667, 0.5465], ["N", 0.3333, 0.1667, 0.5465], ["N", 0.5, 0.5, 0.5465], ["N", 0.6667, 0.8333, 0.5465], ["N", 0.5, 0.0, 0.5465], ["N", 0.6667, 0.3333, 0.5465], ["N", 0.8333, 0.6667, 0.5465], ["N", 0.8333, 0.1667, 0.5465], ["Ga", 0.0, 0.5, 0.5034], ["Ga", 0.1667, 0.8333, 0.5034], ["Ga", 0.0, 0.0, 0.5034], ["Ga", 0.1667, 0.3333, 0.5034], ["Ga", 0.3333, 0.6667, 0.5034], ["Ga", 0.3333, 0.1667, 0.5034], ["Ga", 0.5, 0.5, 0.5034], ["Ga", 0.6667, 0.8333, 0.5034], ["Ga", 0.5, 0.0, 0.5034], ["Ga", 0.6667, 0.3333, 0.5034], ["Ga", 0.8333, 0.6667, 0.5034], ["Ga", 0.8333, 0.1667, 0.5034], ["N", 0.1667, 0.6667, 0.4893], ["N", 0.3333, 1.0, 0.4893], ["N", 0.1667, 0.1667, 0.4893], ["N", 0.3333, 0.5, 0.4893], ["N", 0.5, 0.8333, 0.4893], ["N", 0.5, 0.3333, 0.4893], ["N", 0.6667, 0.6667, 0.4893], ["N", 0.8333, 1.0, 0.4893], ["N", 0.6667, 0.1667, 0.4893], ["N", 0.8333, 0.5, 0.4893], ["N", 0.0, 0.8333, 0.4893], ["N", 1.0, 0.3333, 0.4893], ["Ga", 0.1667, 0.6667, 0.4462], ["Ga", 0.3333, 1.0, 0.4462], ["Ga", 0.1667, 0.1667, 0.4462], ["Ga", 0.3333, 0.5, 0.4462], ["Ga", 0.5, 0.8333, 0.4462], ["Ga", 0.5, 0.3333, 0.4462], ["Ga", 0.6667, 0.6667, 0.4462], ["Ga", 0.8333, 1.0, 0.4462], ["Ga", 0.6667, 0.1667, 0.4462], ["Ga", 0.8333, 0.5, 0.4462], ["Ga", 0.0, 0.8333, 0.4462], ["Ga", 1.0, 0.3333, 0.4462], ["N", 0.0, 0.5, 0.4321], ["N", 0.1667, 0.8333, 0.4321], ["N", 0.0, 0.0, 0.4321], ["N", 0.1667, 0.3333, 0.4321], ["N", 0.3333, 0.6667, 0.4321], ["N", 0.3333, 0.1667, 0.4321], ["N", 0.5, 0.5, 0.4321], ["N", 0.6667, 0.8333, 0.4321], ["N", 0.5, 0.0, 0.4321], ["N", 0.6667, 0.3333, 0.4321], ["N", 0.8333, 0.6667, 0.4321], ["N", 0.8333, 0.1667, 0.4321], ["Ga", 0.0, 0.5, 0.389], ["Ga", 0.1667, 0.8333, 0.389], ["Ga", 0.0, 0.0, 0.389], ["Ga", 0.1667, 0.3333, 0.389], ["Ga", 0.3333, 0.6667, 0.389], ["Ga", 0.3333, 0.1667, 0.389], ["Ga", 0.5, 0.5, 0.389], ["Ga", 0.6667, 0.8333, 0.389], ["Ga", 0.5, 0.0, 0.389], ["Ga", 0.6667, 0.3333, 0.389], ["Ga", 0.8333, 0.6667, 0.389], ["Ga", 0.8333, 0.1667, 0.389], ["N", 0.1667, 0.6667, 0.3749], ["N", 0.3333, 1.0, 0.3749], ["N", 0.1667, 0.1667, 0.3749], ["N", 0.3333, 0.5, 0.3749], ["N", 0.5, 0.8333, 0.3749], ["N", 0.5, 0.3333, 0.3749], ["N", 0.6667, 0.6667, 0.3749], ["N", 0.8333, 1.0, 0.3749], ["N", 0.6667, 0.1667, 0.3749], ["N", 0.8333, 0.5, 0.3749], ["N", 0.0, 0.8333, 0.3749], ["N", 1.0, 0.3333, 0.3749], ["H", 0.3333, 1.0, 0.3525], ["H", 0.1667, 0.1667, 0.3525], ["H", 0.3333, 0.5, 0.3525], ["H", 0.5, 0.8333, 0.3525], ["H", 0.6667, 0.6667, 0.3525], ["H", 0.6667, 0.1667, 0.3525], ["H", 0.8333, 0.5, 0.3525], ["H", 0.0, 0.8333, 0.3525], ["H", 1.0, 0.3333, 0.3525], ["Ga", 0.0033, 0.5027, 0.9965], ["Ga", 0.1681, 0.8366, 0.9991], ["Ga", 0.0001, 0.9978, 0.9995], ["Ga", 0.1648, 0.3313, 0.0037], ["Ga", 0.3344, 0.664, 0.0005], ["Ga", 0.3323, 0.1657, 0.9952], ["Ga", 0.5008, 0.4994, 0.0013], ["Ga", 0.6679, 0.837, 0.9991], ["Ga", 0.502, 0.0021, 0.9998], ["Ga", 0.669, 0.3314, 0.9992], ["Ga", 0.8318, 0.6655, 0.999], ["Ga", 0.8346, 0.1679, 0.0062], ["N", 0.1687, 0.6681, 0.0128], ["N", 0.3353, 0.0039, 0.0129], ["N", 0.1686, 0.1643, 0.0136], ["N", 0.3341, 0.4996, 0.0155], ["N", 0.4985, 0.8328, 0.0134], ["N", 0.5006, 0.33, 0.0121], ["N", 0.666, 0.6672, 0.0138], ["N", 0.836, 0.9996, 0.0153], ["N", 0.6652, 0.1678, 0.016], ["N", 0.8346, 0.4988, 0.0125], ["N", 0.9989, 0.8308, 0.0137], ["N", 0.0027, 0.3401, 0.0153], ["Ga", 0.1665, 0.6667, 0.0563], ["Ga", 0.3337, 0.0011, 0.0562], ["Ga", 0.1675, 0.1653, 0.0568], ["Ga", 0.334, 0.5007, 0.058], ["Ga", 0.5001, 0.8335, 0.0568], ["Ga", 0.4996, 0.3316, 0.0562], ["Ga", 0.6671, 0.667, 0.0569], ["Ga", 0.8339, 0.9987, 0.0578], ["Ga", 0.6653, 0.167, 0.0581], ["Ga", 0.8339, 0.4997, 0.0562], ["Ga", 0.9999, 0.8328, 0.0567], ["Ga", 0.0011, 0.336, 0.058], ["N", 0.0, 0.5, 0.0713], ["N", 0.1667, 0.8333, 0.0713], ["N", 0.0, 0.0, 0.0713], ["N", 0.1667, 0.3333, 0.0713], ["N", 0.3333, 0.6667, 0.0713], ["N", 0.3333, 0.1667, 0.0713], ["N", 0.5, 0.5, 0.0713], ["N", 0.6667, 0.8333, 0.0713], ["N", 0.5, 0.0, 0.0713], ["N", 0.6667, 0.3333, 0.0713], ["N", 0.8333, 0.6667, 0.0713], ["N", 0.8333, 0.1667, 0.0713], ["Ga", 0.0, 0.5, 0.1144], ["Ga", 0.1667, 0.8333, 0.1144], ["Ga", 0.0, 0.0, 0.1144], ["Ga", 0.1667, 0.3333, 0.1144], ["Ga", 0.3333, 0.6667, 0.1144], ["Ga", 0.3333, 0.1667, 0.1144], ["Ga", 0.5, 0.5, 0.1144], ["Ga", 0.6667, 0.8333, 0.1144], ["Ga", 0.5, 0.0, 0.1144], ["Ga", 0.6667, 0.3333, 0.1144], ["Ga", 0.8333, 0.6667, 0.1144], ["Ga", 0.8333, 0.1667, 0.1144], ["N", 0.1667, 0.6667, 0.1285], ["N", 0.3333, 1.0, 0.1285], ["N", 0.1667, 0.1667, 0.1285], ["N", 0.3333, 0.5, 0.1285], ["N", 0.5, 0.8333, 0.1285], ["N", 0.5, 0.3333, 0.1285], ["N", 0.6667, 0.6667, 0.1285], ["N", 0.8333, 1.0, 0.1285], ["N", 0.6667, 0.1667, 0.1285], ["N", 0.8333, 0.5, 0.1285], ["N", 0.0, 0.8333, 0.1285], ["N", 1.0, 0.3333, 0.1285], ["Ga", 0.1667, 0.6667, 0.1715], ["Ga", 0.3333, 1.0, 0.1715], ["Ga", 0.1667, 0.1667, 0.1715], ["Ga", 0.3333, 0.5, 0.1715], ["Ga", 0.5, 0.8333, 0.1715], ["Ga", 0.5, 0.3333, 0.1715], ["Ga", 0.6667, 0.6667, 0.1715], ["Ga", 0.8333, 1.0, 0.1715], ["Ga", 0.6667, 0.1667, 0.1715], ["Ga", 0.8333, 0.5, 0.1715], ["Ga", 0.0, 0.8333, 0.1715], ["Ga", 1.0, 0.3333, 0.1715], ["N", 0.0, 0.5, 0.1856], ["N", 0.1667, 0.8333, 0.1856], ["N", 0.0, 0.0, 0.1856], ["N", 0.1667, 0.3333, 0.1856], ["N", 0.3333, 0.6667, 0.1856], ["N", 0.3333, 0.1667, 0.1856], ["N", 0.5, 0.5, 0.1856], ["N", 0.6667, 0.8333, 0.1856], ["N", 0.5, 0.0, 0.1856], ["N", 0.6667, 0.3333, 0.1856], ["N", 0.8333, 0.6667, 0.1856], ["N", 0.8333, 0.1667, 0.1856], ["Ga", 0.0, 0.5, 0.2287], ["Ga", 0.1667, 0.8333, 0.2287], ["Ga", 0.0, 0.0, 0.2287], ["Ga", 0.1667, 0.3333, 0.2287], ["Ga", 0.3333, 0.6667, 0.2287], ["Ga", 0.3333, 0.1667, 0.2287], ["Ga", 0.5, 0.5, 0.2287], ["Ga", 0.6667, 0.8333, 0.2287], ["Ga", 0.5, 0.0, 0.2287], ["Ga", 0.6667, 0.3333, 0.2287], ["Ga", 0.8333, 0.6667, 0.2287], ["Ga", 0.8333, 0.1667, 0.2287], ["N", 0.1667, 0.6667, 0.2428], ["N", 0.3333, 1.0, 0.2428], ["N", 0.1667, 0.1667, 0.2428], ["N", 0.3333, 0.5, 0.2428], ["N", 0.5, 0.8333, 0.2428], ["N", 0.5, 0.3333, 0.2428], ["N", 0.6667, 0.6667, 0.2428], ["N", 0.8333, 1.0, 0.2428], ["N", 0.6667, 0.1667, 0.2428], ["N", 0.8333, 0.5, 0.2428], ["N", 0.0, 0.8333, 0.2428], ["N", 1.0, 0.3333, 0.2428], ["H", 0.3333, 1.0, 0.2653], ["H", 0.1667, 0.1667, 0.2653], ["H", 0.3333, 0.5, 0.2653], ["H", 0.5, 0.8333, 0.2653], ["H", 0.6667, 0.6667, 0.2653], ["H", 0.6667, 0.1667, 0.2653], ["H", 0.8333, 0.5, 0.2653], ["H", 0.0, 0.8333, 0.2653], ["H", 1.0, 0.3333, 0.2653], ["O", 0.7439, 0.1516, 0.9169], ["O", 0.4906, 0.6599, 0.7837], ["O", 0.3417, 0.1697, 0.7166], ["O", 0.6964, 0.7876, 0.8876], ["O", 0.4216, 0.3102, 0.8377], ["Ho", 0.2823, 0.3162, 0.801], ["O", 0.5143, 0.9924, 0.6578], ["O", 0.6364, 0.1843, 0.6986], ["O", 0.661, 0.4523, 0.785], ["O", 0.9659, 0.0, 0.9038], ["O", 0.7508, 0.8357, 0.7567], ["O", 0.3188, 0.647, 0.6576], ["Si", 0.5714, 0.3587, 0.7562], ["Ho", 0.3231, 0.9775, 0.7577], ["O", 0.8903, 0.1389, 0.8435], ["Ho", 0.8046, 0.8183, 0.9329], ["Ho", 0.0281, 0.6345, 0.861], ["O", 0.3406, 0.17, 0.6574], ["O", 0.248, 0.6572, 0.8849], ["O", 0.5202, 0.5107, 0.6599], ["Si", 0.092, 0.9344, 0.8178], ["O", 0.5666, 0.009, 0.8675], ["O", 0.1991, 0.1387, 0.7649], ["Ho", 0.6228, 0.0096, 0.8159], ["O", 0.2306, 0.6168, 0.7796], ["Si", 0.6214, 0.6236, 0.8765], ["Ho", 0.5284, 0.774, 0.7386], ["O", 0.317, 0.4326, 0.9157], ["O", 0.5067, 0.9413, 0.7629], ["Ho", 0.5236, 0.2963, 0.6836], ["O", 0.0343, 0.8426, 0.8474], ["O", 0.4034, 0.7779, 0.824], ["O", 0.4558, 0.4729, 0.9613], ["O", 0.038, 0.444, 0.848], ["O", 0.1464, 0.3201, 0.6598], ["Ho", 0.4516, 0.3276, 0.9206], ["O", 0.6511, 0.969, 0.7079], ["O", 0.8341, 0.4561, 0.8803], ["O", 0.2061, 0.3131, 0.72], ["O", 0.7982, 0.1406, 0.6615], ["O", 0.6425, 0.7952, 0.6557], ["Si", 0.4615, 0.0604, 0.881], ["Ho", 0.9555, 0.0611, 0.7662], ["Ho", 0.1052, 0.4647, 0.7459], ["O", 0.8008, 0.6734, 0.6616], ["O", 0.8852, 0.4195, 0.7705], ["Ho", 0.7098, 0.7238, 0.8005], ["O", 0.6835, 0.861, 0.8304], ["O", 0.691, 0.6123, 0.8455], ["O", 0.1766, 0.1062, 0.8309], ["O", 0.6977, 0.3655, 0.6558], ["O", 0.682, 0.3125, 0.9554], ["O", 0.369, 0.0534, 0.8512], ["Ho", 0.6922, 0.1431, 0.7446], ["O", 0.0145, 0.5308, 0.9558], ["Si", 0.6563, 0.6709, 0.6702], ["Si", 0.3151, 0.4732, 0.9495], ["Ho", 0.3231, 0.4879, 0.6825], ["O", 0.651, 0.418, 0.7252], ["Si", 0.3135, 0.1638, 0.8541], ["O", 0.7147, 0.2404, 0.8296], ["O", 0.7938, 0.1099, 0.7821], ["O", 0.8132, 0.655, 0.9585], ["O", 0.2969, 0.4963, 0.8222], ["O", 0.015, 0.5143, 0.6586], ["O", 0.6399, 0.529, 0.9019], ["O", 0.6822, 0.8559, 0.9598], ["O", 0.3238, 0.1675, 0.9536], ["Ho", 0.177, 0.9984, 0.6849], ["Ho", 0.2136, 0.4486, 0.873], ["O", 0.3126, 0.6157, 0.7182], ["Si", 0.6439, 0.0587, 0.68], ["Ho", 0.9325, 0.3168, 0.8103], ["Ho", 0.9847, 0.1521, 0.6884], ["O", 0.4226, 0.3677, 0.757], ["O", 0.4614, 0.5813, 0.8705], ["Ho", 0.8456, 0.5217, 0.9283], ["O", 0.1892, 0.9112, 0.7958], ["O", 0.3228, 0.6218, 0.9581], ["Ho", 0.8477, 0.758, 0.7272], ["O", 0.1677, 0.3434, 0.9625], ["O", 0.0258, 0.7107, 0.9074], ["Si", 0.2822, 0.2433, 0.738], ["O", 0.2205, 0.8749, 0.718], ["O", 0.3493, 0.9546, 0.9049], ["O", 0.164, 0.8369, 0.657], ["O", 0.8322, 0.1894, 0.9663], ["Ho", 0.8354, 0.2534, 0.8757], ["O", 0.0176, 0.5593, 0.717], ["O", 0.0302, 0.3121, 0.8992], ["Ho", 0.6635, 0.3934, 0.8467], ["Ho", 0.8851, 0.9525, 0.8577], ["Si", 0.8414, 0.5275, 0.7847], ["Ho", 0.4698, 0.7807, 0.8694], ["Ho", 0.1874, 0.6972, 0.6877], ["O", 0.9501, 0.9298, 0.8044], ["Ho", 0.2, 0.7076, 0.9311], ["O", 0.5303, 0.1981, 0.762], ["O", 0.6355, 0.6743, 0.7058], ["O", 0.8751, 0.6709, 0.7683], ["Si", 0.6896, 0.1646, 0.949], ["O", 0.5448, 0.0367, 0.9604], ["O", 0.0025, 0.9979, 0.9587], ["Ho", 0.1665, 0.9906, 0.9257], ["O", 0.9905, 0.9873, 0.7198], ["O", 0.2753, 0.1807, 0.8877], ["O", 0.012, 0.0121, 0.6587], ["O", 0.8773, 0.5427, 0.8193], ["Ho", 0.8598, 0.3971, 0.6903], ["O", 0.1845, 0.8561, 0.959], ["O", 0.0859, 0.2933, 0.7814], ["Ho", 0.9799, 0.1759, 0.9347], ["O", 0.913, 0.2583, 0.7205], ["O", 0.5482, 0.2287, 0.8886], ["Si", 0.3513, 0.641, 0.8026]]}, "structure_after_r2scan": {"lattice_angstrom": [[9.567, 5.524, 0.0], [-9.567, 5.524, 0.0], [0.0, 0.0, 45.421]], "sites_fractional": [["Ga", 0.0029, 0.5037, 0.6192], ["Ga", 0.1653, 0.833, 0.6174], ["Ga", 0.9995, 0.0004, 0.6194], ["Ga", 0.1607, 0.3283, 0.6196], ["Ga", 0.3316, 0.6669, 0.6183], ["Ga", 0.333, 0.1656, 0.6174], ["Ga", 0.5003, 0.4989, 0.6163], ["Ga", 0.6626, 0.8306, 0.6164], ["Ga", 0.4989, 0.9983, 0.6176], ["Ga", 0.6733, 0.3398, 0.6169], ["Ga", 0.833, 0.668, 0.6198], ["Ga", 0.8274, 0.1644, 0.6185], ["N", 0.1672, 0.6675, 0.6033], ["N", 0.334, 0.9997, 0.6036], ["N", 0.1661, 0.1666, 0.6039], ["N", 0.3308, 0.4963, 0.6049], ["N", 0.4974, 0.8318, 0.6032], ["N", 0.5013, 0.3337, 0.6038], ["N", 0.6663, 0.6642, 0.6032], ["N", 0.8315, 0.0001, 0.6047], ["N", 0.6654, 0.1678, 0.6038], ["N", 0.8386, 0.507, 0.6037], ["N", 0.9968, 0.8334, 0.6044], ["N", 0.9957, 0.331, 0.6051], ["Ga", 0.1666, 0.6667, 0.5608], ["Ga", 0.3335, 0.9998, 0.5607], ["Ga", 0.1664, 0.1668, 0.5611], ["Ga", 0.3325, 0.4993, 0.5612], ["Ga", 0.4991, 0.8329, 0.5605], ["Ga", 0.5001, 0.3332, 0.5606], ["Ga", 0.6674, 0.6662, 0.5604], ["Ga", 0.8338, 0.0005, 0.5611], ["Ga", 0.6666, 0.1667, 0.5607], ["Ga", 0.835, 0.5021, 0.5609], ["Ga", 0.9991, 0.8331, 0.5613], ["Ga", 0.9994, 0.3332, 0.5614], ["N", 0.0, 0.5, 0.5465], ["N", 0.1667, 0.8333, 0.5465], ["N", 0.0, 0.0, 0.5465], ["N", 0.1667, 0.3333, 0.5465], ["N", 0.3333, 0.6667, 0.5465], ["N", 0.3333, 0.1667, 0.5465], ["N", 0.5, 0.5, 0.5465], ["N", 0.6667, 0.8333, 0.5465], ["N", 0.5, 0.0, 0.5465], ["N", 0.6667, 0.3333, 0.5465], ["N", 0.8333, 0.6667, 0.5465], ["N", 0.8333, 0.1667, 0.5465], ["Ga", 0.0, 0.5, 0.5034], ["Ga", 0.1667, 0.8333, 0.5034], ["Ga", 0.0, 0.0, 0.5034], ["Ga", 0.1667, 0.3333, 0.5034], ["Ga", 0.3333, 0.6667, 0.5034], ["Ga", 0.3333, 0.1667, 0.5034], ["Ga", 0.5, 0.5, 0.5034], ["Ga", 0.6667, 0.8333, 0.5034], ["Ga", 0.5, 0.0, 0.5034], ["Ga", 0.6667, 0.3333, 0.5034], ["Ga", 0.8333, 0.6667, 0.5034], ["Ga", 0.8333, 0.1667, 0.5034], ["N", 0.1667, 0.6667, 0.4893], ["N", 0.3333, 1.0, 0.4893], ["N", 0.1667, 0.1667, 0.4893], ["N", 0.3333, 0.5, 0.4893], ["N", 0.5, 0.8333, 0.4893], ["N", 0.5, 0.3333, 0.4893], ["N", 0.6667, 0.6667, 0.4893], ["N", 0.8333, 1.0, 0.4893], ["N", 0.6667, 0.1667, 0.4893], ["N", 0.8333, 0.5, 0.4893], ["N", 0.0, 0.8333, 0.4893], ["N", 1.0, 0.3333, 0.4893], ["Ga", 0.1667, 0.6667, 0.4462], ["Ga", 0.3333, 1.0, 0.4462], ["Ga", 0.1667, 0.1667, 0.4462], ["Ga", 0.3333, 0.5, 0.4462], ["Ga", 0.5, 0.8333, 0.4462], ["Ga", 0.5, 0.3333, 0.4462], ["Ga", 0.6667, 0.6667, 0.4462], ["Ga", 0.8333, 1.0, 0.4462], ["Ga", 0.6667, 0.1667, 0.4462], ["Ga", 0.8333, 0.5, 0.4462], ["Ga", 0.0, 0.8333, 0.4462], ["Ga", 1.0, 0.3333, 0.4462], ["N", 0.0, 0.5, 0.4321], ["N", 0.1667, 0.8333, 0.4321], ["N", 0.0, 0.0, 0.4321], ["N", 0.1667, 0.3333, 0.4321], ["N", 0.3333, 0.6667, 0.4321], ["N", 0.3333, 0.1667, 0.4321], ["N", 0.5, 0.5, 0.4321], ["N", 0.6667, 0.8333, 0.4321], ["N", 0.5, 0.0, 0.4321], ["N", 0.6667, 0.3333, 0.4321], ["N", 0.8333, 0.6667, 0.4321], ["N", 0.8333, 0.1667, 0.4321], ["Ga", 0.0, 0.5, 0.389], ["Ga", 0.1667, 0.8333, 0.389], ["Ga", 0.0, 0.0, 0.389], ["Ga", 0.1667, 0.3333, 0.389], ["Ga", 0.3333, 0.6667, 0.389], ["Ga", 0.3333, 0.1667, 0.389], ["Ga", 0.5, 0.5, 0.389], ["Ga", 0.6667, 0.8333, 0.389], ["Ga", 0.5, 0.0, 0.389], ["Ga", 0.6667, 0.3333, 0.389], ["Ga", 0.8333, 0.6667, 0.389], ["Ga", 0.8333, 0.1667, 0.389], ["N", 0.1667, 0.6667, 0.3749], ["N", 0.3333, 1.0, 0.3749], ["N", 0.1667, 0.1667, 0.3749], ["N", 0.3333, 0.5, 0.3749], ["N", 0.5, 0.8333, 0.3749], ["N", 0.5, 0.3333, 0.3749], ["N", 0.6667, 0.6667, 0.3749], ["N", 0.8333, 1.0, 0.3749], ["N", 0.6667, 0.1667, 0.3749], ["N", 0.8333, 0.5, 0.3749], ["N", 0.0, 0.8333, 0.3749], ["N", 1.0, 0.3333, 0.3749], ["H", 0.3333, 1.0, 0.3525], ["H", 0.1667, 0.1667, 0.3525], ["H", 0.3333, 0.5, 0.3525], ["H", 0.5, 0.8333, 0.3525], ["H", 0.6667, 0.6667, 0.3525], ["H", 0.6667, 0.1667, 0.3525], ["H", 0.8333, 0.5, 0.3525], ["H", 0.0, 0.8333, 0.3525], ["H", 1.0, 0.3333, 0.3525], ["Ga", 0.0022, 0.5028, 0.9967], ["Ga", 0.1693, 0.8375, 0.9991], ["Ga", 0.0008, 0.9984, 0.9993], ["Ga", 0.1647, 0.3314, 0.0032], ["Ga", 0.3341, 0.6639, 0.9999], ["Ga", 0.3327, 0.1661, 0.9951], ["Ga", 0.5001, 0.4993, 0.0006], ["Ga", 0.6683, 0.8371, 0.9981], ["Ga", 0.5034, 0.0035, 0.9993], ["Ga", 0.6699, 0.332, 0.9995], ["Ga", 0.8307, 0.6655, 0.9988], ["Ga", 0.8354, 0.1677, 0.0061], ["N", 0.1688, 0.6682, 0.0126], ["N", 0.3366, 0.0047, 0.0128], ["N", 0.1691, 0.1652, 0.0135], ["N", 0.334, 0.4998, 0.0151], ["N", 0.4989, 0.8332, 0.0128], ["N", 0.5011, 0.331, 0.012], ["N", 0.6652, 0.6671, 0.0135], ["N", 0.836, 0.999, 0.0151], ["N", 0.6663, 0.1683, 0.016], ["N", 0.8349, 0.5, 0.0127], ["N", 0.9993, 0.8309, 0.0134], ["N", 0.0031, 0.3406, 0.0152], ["Ga", 0.1667, 0.6668, 0.0562], ["Ga", 0.334, 0.0014, 0.0561], ["Ga", 0.1674, 0.1655, 0.0567], ["Ga", 0.334, 0.5007, 0.0577], ["Ga", 0.5001, 0.8336, 0.0564], ["Ga", 0.4996, 0.3319, 0.0561], ["Ga", 0.6668, 0.6671, 0.0566], ["Ga", 0.8338, 0.9984, 0.0576], ["Ga", 0.6653, 0.1669, 0.0581], ["Ga", 0.8339, 0.5001, 0.0563], ["Ga", 0.9998, 0.8327, 0.0565], ["Ga", 0.0011, 0.3361, 0.0578], ["N", 0.0, 0.5, 0.0713], ["N", 0.1667, 0.8333, 0.0713], ["N", 0.0, 0.0, 0.0713], ["N", 0.1667, 0.3333, 0.0713], ["N", 0.3333, 0.6667, 0.0713], ["N", 0.3333, 0.1667, 0.0713], ["N", 0.5, 0.5, 0.0713], ["N", 0.6667, 0.8333, 0.0713], ["N", 0.5, 0.0, 0.0713], ["N", 0.6667, 0.3333, 0.0713], ["N", 0.8333, 0.6667, 0.0713], ["N", 0.8333, 0.1667, 0.0713], ["Ga", 0.0, 0.5, 0.1144], ["Ga", 0.1667, 0.8333, 0.1144], ["Ga", 0.0, 0.0, 0.1144], ["Ga", 0.1667, 0.3333, 0.1144], ["Ga", 0.3333, 0.6667, 0.1144], ["Ga", 0.3333, 0.1667, 0.1144], ["Ga", 0.5, 0.5, 0.1144], ["Ga", 0.6667, 0.8333, 0.1144], ["Ga", 0.5, 0.0, 0.1144], ["Ga", 0.6667, 0.3333, 0.1144], ["Ga", 0.8333, 0.6667, 0.1144], ["Ga", 0.8333, 0.1667, 0.1144], ["N", 0.1667, 0.6667, 0.1285], ["N", 0.3333, 1.0, 0.1285], ["N", 0.1667, 0.1667, 0.1285], ["N", 0.3333, 0.5, 0.1285], ["N", 0.5, 0.8333, 0.1285], ["N", 0.5, 0.3333, 0.1285], ["N", 0.6667, 0.6667, 0.1285], ["N", 0.8333, 1.0, 0.1285], ["N", 0.6667, 0.1667, 0.1285], ["N", 0.8333, 0.5, 0.1285], ["N", 0.0, 0.8333, 0.1285], ["N", 1.0, 0.3333, 0.1285], ["Ga", 0.1667, 0.6667, 0.1715], ["Ga", 0.3333, 1.0, 0.1715], ["Ga", 0.1667, 0.1667, 0.1715], ["Ga", 0.3333, 0.5, 0.1715], ["Ga", 0.5, 0.8333, 0.1715], ["Ga", 0.5, 0.3333, 0.1715], ["Ga", 0.6667, 0.6667, 0.1715], ["Ga", 0.8333, 1.0, 0.1715], ["Ga", 0.6667, 0.1667, 0.1715], ["Ga", 0.8333, 0.5, 0.1715], ["Ga", 0.0, 0.8333, 0.1715], ["Ga", 1.0, 0.3333, 0.1715], ["N", 0.0, 0.5, 0.1856], ["N", 0.1667, 0.8333, 0.1856], ["N", 0.0, 0.0, 0.1856], ["N", 0.1667, 0.3333, 0.1856], ["N", 0.3333, 0.6667, 0.1856], ["N", 0.3333, 0.1667, 0.1856], ["N", 0.5, 0.5, 0.1856], ["N", 0.6667, 0.8333, 0.1856], ["N", 0.5, 0.0, 0.1856], ["N", 0.6667, 0.3333, 0.1856], ["N", 0.8333, 0.6667, 0.1856], ["N", 0.8333, 0.1667, 0.1856], ["Ga", 0.0, 0.5, 0.2287], ["Ga", 0.1667, 0.8333, 0.2287], ["Ga", 0.0, 0.0, 0.2287], ["Ga", 0.1667, 0.3333, 0.2287], ["Ga", 0.3333, 0.6667, 0.2287], ["Ga", 0.3333, 0.1667, 0.2287], ["Ga", 0.5, 0.5, 0.2287], ["Ga", 0.6667, 0.8333, 0.2287], ["Ga", 0.5, 0.0, 0.2287], ["Ga", 0.6667, 0.3333, 0.2287], ["Ga", 0.8333, 0.6667, 0.2287], ["Ga", 0.8333, 0.1667, 0.2287], ["N", 0.1667, 0.6667, 0.2428], ["N", 0.3333, 1.0, 0.2428], ["N", 0.1667, 0.1667, 0.2428], ["N", 0.3333, 0.5, 0.2428], ["N", 0.5, 0.8333, 0.2428], ["N", 0.5, 0.3333, 0.2428], ["N", 0.6667, 0.6667, 0.2428], ["N", 0.8333, 1.0, 0.2428], ["N", 0.6667, 0.1667, 0.2428], ["N", 0.8333, 0.5, 0.2428], ["N", 0.0, 0.8333, 0.2428], ["N", 1.0, 0.3333, 0.2428], ["H", 0.3333, 1.0, 0.2653], ["H", 0.1667, 0.1667, 0.2653], ["H", 0.3333, 0.5, 0.2653], ["H", 0.5, 0.8333, 0.2653], ["H", 0.6667, 0.6667, 0.2653], ["H", 0.6667, 0.1667, 0.2653], ["H", 0.8333, 0.5, 0.2653], ["H", 0.0, 0.8333, 0.2653], ["H", 1.0, 0.3333, 0.2653], ["O", 0.7539, 0.1663, 0.9169], ["O", 0.491, 0.6717, 0.7835], ["O", 0.336, 0.173, 0.7171], ["O", 0.7239, 0.7853, 0.8875], ["O", 0.4115, 0.3132, 0.841], ["Ho", 0.2763, 0.3152, 0.8021], ["O", 0.5184, 0.9921, 0.6579], ["O", 0.6337, 0.1861, 0.6987], ["O", 0.656, 0.4517, 0.7856], ["O", 0.9713, 0.0071, 0.9042], ["O", 0.7489, 0.8461, 0.7571], ["O", 0.3161, 0.649, 0.6583], ["Si", 0.5653, 0.3591, 0.7569], ["Ho", 0.317, 0.9804, 0.7569], ["O", 0.8719, 0.1333, 0.8426], ["Ho", 0.814, 0.8223, 0.9326], ["Ho", 0.0194, 0.6348, 0.8614], ["O", 0.3435, 0.1692, 0.6578], ["O", 0.2229, 0.6506, 0.8849], ["O", 0.5181, 0.5126, 0.6611], ["Si", 0.0883, 0.9346, 0.8174], ["O", 0.576, 0.0189, 0.8686], ["O", 0.1929, 0.1413, 0.7657], ["Ho", 0.6482, 0.0244, 0.8206], ["O", 0.2252, 0.6137, 0.781], ["Si", 0.6142, 0.629, 0.8754], ["Ho", 0.5264, 0.7783, 0.7383], ["O", 0.3114, 0.4294, 0.9147], ["O", 0.4933, 0.9393, 0.7574], ["Ho", 0.5233, 0.2999, 0.6844], ["O", 0.029, 0.8419, 0.8471], ["O", 0.401, 0.7814, 0.8249], ["O", 0.4517, 0.4712, 0.9606], ["O", 0.0329, 0.4451, 0.8479], ["O", 0.1481, 0.3225, 0.6607], ["Ho", 0.4444, 0.3258, 0.9199], ["O", 0.6595, 0.9761, 0.7078], ["O", 0.8324, 0.4607, 0.8812], ["O", 0.2023, 0.319, 0.7213], ["O", 0.8022, 0.1497, 0.662], ["O", 0.6428, 0.796, 0.656], ["Si", 0.4666, 0.0654, 0.8817], ["Ho", 0.9521, 0.069, 0.7667], ["Ho", 0.1045, 0.4692, 0.7462], ["O", 0.8002, 0.6738, 0.6614], ["O", 0.8877, 0.4325, 0.7715], ["Ho", 0.7049, 0.7273, 0.8003], ["O", 0.6924, 0.8629, 0.8311], ["O", 0.6627, 0.6024, 0.8431], ["O", 0.173, 0.1045, 0.8321], ["O", 0.6957, 0.3673, 0.6565], ["O", 0.6887, 0.3163, 0.9566], ["O", 0.3748, 0.0597, 0.8519], ["Ho", 0.6808, 0.138, 0.7446], ["O", 0.0096, 0.5298, 0.9558], ["Si", 0.6574, 0.6725, 0.6708], ["Si", 0.3115, 0.4719, 0.9484], ["Ho", 0.3214, 0.492, 0.6831], ["O", 0.6415, 0.4177, 0.7257], ["Si", 0.3085, 0.161, 0.8554], ["O", 0.7174, 0.2525, 0.8315], ["O", 0.7894, 0.118, 0.7823], ["O", 0.8085, 0.6525, 0.9583], ["O", 0.3031, 0.5015, 0.823], ["O", 0.0131, 0.5156, 0.6591], ["O", 0.62, 0.5133, 0.8975], ["O", 0.6837, 0.8531, 0.9588], ["O", 0.3227, 0.1658, 0.9537], ["Ho", 0.1759, 0.0024, 0.6847], ["Ho", 0.2132, 0.4565, 0.872], ["O", 0.3087, 0.6183, 0.7185], ["Si", 0.6471, 0.0634, 0.6801], ["Ho", 0.9279, 0.3263, 0.8094], ["Ho", 0.9839, 0.157, 0.6895], ["O", 0.4164, 0.368, 0.7586], ["O", 0.4611, 0.6141, 0.8742], ["Ho", 0.8408, 0.5198, 0.9286], ["O", 0.1879, 0.9135, 0.7957], ["O", 0.3166, 0.6194, 0.9574], ["Ho", 0.8484, 0.7716, 0.7285], ["O", 0.1651, 0.3417, 0.962], ["O", 0.0179, 0.7143, 0.9087], ["Si", 0.2766, 0.2459, 0.7388], ["O", 0.2082, 0.8755, 0.7179], ["O", 0.3549, 0.9407, 0.903], ["O", 0.1643, 0.8403, 0.6574], ["O", 0.8349, 0.1852, 0.9663], ["Ho", 0.8402, 0.2628, 0.8751], ["O", 0.0161, 0.56, 0.7171], ["O", 0.0339, 0.3098, 0.8971], ["Ho", 0.6571, 0.3993, 0.8492], ["Ho", 0.8884, 0.9547, 0.8579], ["Si", 0.8356, 0.5337, 0.7857], ["Ho", 0.4374, 0.792, 0.8708], ["Ho", 0.1833, 0.699, 0.6883], ["O", 0.9504, 0.9364, 0.804], ["Ho", 0.1894, 0.7035, 0.9312], ["O", 0.5244, 0.198, 0.7621], ["O", 0.6415, 0.6814, 0.7063], ["O", 0.8662, 0.6766, 0.7693], ["Si", 0.6955, 0.1692, 0.949], ["O", 0.5494, 0.0408, 0.96], ["O", 0.0049, 0.9979, 0.9586], ["Ho", 0.1645, 0.9908, 0.9263], ["O", 0.9889, 0.9979, 0.7208], ["O", 0.2707, 0.1667, 0.8897], ["O", 0.0111, 0.0162, 0.6595], ["O", 0.8693, 0.5489, 0.8206], ["Ho", 0.8589, 0.3977, 0.6909], ["O", 0.1874, 0.8569, 0.959], ["O", 0.0824, 0.2959, 0.7834], ["Ho", 0.9815, 0.1782, 0.9332], ["O", 0.9107, 0.2627, 0.7212], ["O", 0.5469, 0.2294, 0.8913], ["Si", 0.3515, 0.6453, 0.8031]]}, "definitions": "The barrier for holes is the channel's valence edge less the insulator's, and that for electrons is the insulator's conduction edge less the channel's. By our own rule, the glass's valence edge passes over one filled level for every 20 anions, which in oxides usually puts it 0.2 to 0.7 eV under the highest, and with nitrogen can put it further. Its conduction edge passes over up to as many empty levels that are spread over fewer than ten atoms.", "run_times": ["r²SCAN and HSE06 on the channel's crystal in our DFT code (4 atoms): 11 s on 16 vCPUs (Intel Xeon).", "melt, quench and vibrations of the glass with PET-MAD, 6 runs (106 atoms): 1,112 to 1,254 s each on 4 vCPUs (Intel Xeon).", "r²SCAN relaxation of the glass in our DFT code, 6 runs (106 atoms): 149 to 570 s each on 16 vCPUs (Intel Xeon).", "levels of the glass in our DFT code, once with HSE06 and twice with dielectric-dependent PBE0, 6 runs (106 atoms): 219 to 555 s each on 16 vCPUs (AMD EPYC, Intel Xeon).", "melt and quench of the insulator on the channel with PET-MAD, 10 runs (283 atoms): 516 to 6,582 s each on 16 vCPUs (AMD EPYC, Intel Xeon).", "r²SCAN relaxation of the stack in our DFT code, 10 runs (373 atoms): 454 to 994 s each on 16 vCPUs (Intel Xeon)."]}